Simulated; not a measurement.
{"formula": "CaCoB4", "space_group": "Pbam", "property": "Bader charges", "method": {"name": "r²SCAN, with Bader's analysis of the density", "program": "our DFT code", "known_error": "In our tests on over 100 crystals, our DFT code's and VASP's mean charges of an element differed by 0.01 e in the median, and by about 0.3 e at most, in perchlorates, where our DFT code's match a calculation with all the electrons."}, "notes": ["A Bader charge is not an oxidation state: in a salt it's usually smaller, and in an alloy it also counts how the atoms share the space.", "Our own script averages the atoms' charges, and gives any maximum of the density on a bond between two like atoms of a non-metal or metalloid to those atoms.", "Electrons between the atoms, as in an electride, count as an atom's unless the density has a maximum there.", "The remaining notes are on the crystal's structure and ground state.", "r²SCAN puts the magnetic metals Cr, Fe and Co too low in energy beside many of their compounds, so one that has been made can seem unstable, most of all where that element is among its competing phases."], "structure": {"cell": {"a": 5.919, "b": 11.458, "c": 3.297}, "sites": [["Ca", "4g", 0.1263, 0.1509, 0], ["Co", "4g", 0.1332, 0.4122, 0], ["B", "4h", 0.024, 0.6889, 0.5], ["B", "4h", 0.1109, 0.5457, 0.5], ["B", "4h", 0.1412, 0.9683, 0.5], ["B", "4h", 0.2202, 0.8177, 0.5]], "relaxed_in": "r²SCAN", "starting_structure": "a calculated one from the Alexandria database"}, "values": {"mean_charges_e": {"Ca": 1.36, "Co": 0.33, "B": -0.42}, "mean_basin_volumes_Å3": {"Ca": 10.4, "Co": 10.0, "B": 8.9}}, "ground_state": {"method": "r²SCAN", "program": "our DFT code", "energy_above_hull_meV_per_atom": 53, "magnetic_order": "none"}, "run_times": {"this_property": ["Our DFT code, r²SCAN single point with Bader charges (24 atoms, 396 k-points): 23 s on 16 vCPUs (AMD EPYC)."]}}